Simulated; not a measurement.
{"formula": "La5B3O13", "space_group": "P6_3/m", "property": "band gap", "method": {"name": "HSE06, without phonons or spin–orbit coupling", "program": "The DFT code, with its own PAW data", "known_error": "We have no test on such magnets, and in our tests on 44 magnetic insulators of 3d metals HSE06 missed the measured gap by 0.7 eV on average."}, "notes": ["The remaining notes are on the crystal's structure and ground state.", "r²SCAN can give a metal moments that are too large, or that the real one lacks, and can choose the wrong order."], "caution": "The crystal's structure or ground state is in some doubt; see the notes after the results.", "structure": {"cell": {"a": 9.291, "c": 7.167}, "sites": [["La", "4f", "1/3", "2/3", 0.0036], ["La", "6h", 0.2563, 0.0229, 0.25], ["B", "6h", 0.0347, 0.6295, 0.25], ["O", "2a", 0, 0, 0.25], ["O", "6h", 0.1248, 0.5366, 0.25], ["O", "6h", 0.484, 0.3378, 0.25], ["O", "12i", 0.0852, 0.7369, 0.0819]], "relaxed_in": "r²SCAN", "starting_structure": "a calculated one from the Materials Project"}, "values": {"band_gap_eV": 0.15, "gap_type": null, "least_direct_gap_eV": null, "sizes_of_the_largest_moments_within_atomic_spheres_μB": {"O": 0.27}}, "ground_state": {"method": "r²SCAN", "program": "dft", "energy_above_hull_meV_per_atom": 108, "band_gap_eV": 0.0, "magnetic_order": "ferromagnetic", "kind_of_order_is_decided_in_this_method": false}, "notes_on_the_results": {"notes": ["By itself the majority spin has a gap of 6.74 eV, and the minority spin one of 0.15.", "The band edges were sought over the whole zone, but the least direct gap wasn't.", "HSE06's state is the lowest that the DFT code found in a search among other orbitals, spin states and valences, in the ground state's cell and magnetic order.", "It lies 1.4 meV per atom below the state that HSE06 reaches without a search, which has no gap.", "So the result hangs on a very small difference in energy.", "Atoms of O whose moments are alike in size in r²SCAN, at about 0.14 μB, have from 0.10 to 0.26 μB in it.", "Its electrons have less symmetry than the structure, which wasn't relaxed in that state.", "A distortion would probably widen the gap.", "The search can miss a lower state, and doesn't try orders of the charges or orbitals that need a larger cell.", "The gap is from a k-mesh of 36 points, and changes by under 1% on one of 96.", "The remaining notes are on the crystal's structure and ground state.", "The ground state's Fermi level lies about 0.3 eV below a gap of about 5.1 eV, with 4 holes between them for every 42 atoms. The crystal's carriers and moments are those of holes in its anions' p bands. A functional without exact exchange spreads such holes too far, and so can a hybrid on the same symmetric structure. A real crystal would probably trap them, on single anions or in bonds between two, and not be a magnetic metal."]}, "run_times": {"this_property": ["HSE06 single point (42 atoms, 36 k-points, spin-polarised): 4.9 min on 16 vCPUs (Intel Xeon).", "HSE06 search for a lower state of the electrons (42 atoms, 36 k-points, spin-polarised): 27 min on 16 vCPUs (Intel Xeon).", "HSE06 single point with a search for the band edges (42 atoms, 36 k-points, spin-polarised): 5.2 min on 16 vCPUs (Intel Xeon).", "HSE06 single point with a search for the band edges, on a denser k-mesh (42 atoms, 96 k-points, spin-polarised): 14 min on 16 vCPUs (Intel Xeon).", "Together these used 13 vCPU-hours."]}}